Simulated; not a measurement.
{"formula": "Ag2Cr2O7", "space_group": "P-1", "property": "vacancy", "of": {"defect": "O vacancy", "site": ["O", "2i", 0.3882, 0.4424, 0.6659], "charge": 0}, "method": {"name": "r²SCAN supercell, relaxed in a fixed cell", "program": "dft", "known_error": "In 25 pure metals the vacancy's energy was 0.3 eV from the measured one on average and up to 1.1 eV off, and O's in twelve oxides 0.8 eV and up to 1.9; no alloy or metallic compound was checked, and of magnetic compounds only two oxides, whose O vacancies were 0.3 and 0.9 eV too high."}, "notes": ["It is in a supercell of 110 atoms that repeats every 10.7 Å.", "In the compound the chemical potential of O is at most its element's, and wherever it is lower, the vacancy costs less by as much.", "Only the neutral defect was calculated, though in a crystal with a gap a charged one may cost less.", "An element's sites are numbered in the order in which the structure lists them.", "The remaining notes are on the crystal's structure and ground state.", "The gap in r²SCAN is typically 20 to 30% too narrow, by our tests."], "values": {"formation_energy_with_its_atom_put_in_its_element_eV": 1.95, "the_same_with_no_atom_moved_eV": 3.61, "element_as": "O₂ molecules", "change_of_net_moment_muB": 2.0}, "structure": {"cell": {"a": 6.529, "b": 6.843, "c": 7.091, "alpha": 91.83, "beta": 112.16, "gamma": 94.39}, "sites": [["Ag", "2i", 0.2327, 0.1306, 0.4544], ["Ag", "2i", 0.2549, 0.6505, 0.181], ["Cr", "2i", 0.2555, 0.1594, 0.9809], ["Cr", "2i", 0.3, 0.6559, 0.6852], ["O", "2i", 0.0463, 0.6394, 0.6637], ["O", "2i", 0.1278, 0.3508, -0.0031], ["O", "2i", 0.1666, 0.0674, 0.7485], ["O", "2i", 0.231, 0.0016, 0.1398], ["O", "2i", 0.343, 0.7955, 0.5174], ["O", "2i", 0.3882, 0.4424, 0.6659], ["O", "2i", 0.4609, 0.7566, 0.9358]], "relaxed_in": "r²SCAN", "starting_structure": "a measured one from the Crystallography Open Database"}, "ground_state": {"method": "r²SCAN", "program": "dft", "energy_above_hull_meV_per_atom": 0, "magnetic_order": "none"}, "notes_on_the_results": {"notes": ["Of the sites that DFT relaxed, the cheapest is O6.", "Relaxing moves the nearest atom, Cr, by 1.03 Å outwards. The distances that shorten by 0.4 Å or more, to under 3.6 Å, are 1 Cr–O from 3.08 to 1.79 Å, 1 Cr–Cr from 4.06 to 3.17 Å, 1 Ag–Cr from 3.67 to 3.25 Å, 2 Cr–O from 4.09 to 3.52 Å and 2 O–O from 3.73 to 3.33 Å.", "The largest moments of single atoms, up to 0.8 μB, are on 1 Cr at 1.6 Å and 1 Cr at 5.6 Å from the empty site. No start put an electron on a chosen atom, so other placements may be lower. The crystal's gap in r²SCAN is 1.46 eV, and the vacancy leaves 2.0 electrons in it, about 0.7 eV above the valence band.", "A learned potential (PET-OMat) gave DFT its first guesses, and found no other low minimum by pushing the atoms around this vacancy. DFT also started from the undistorted crystal, and that gave the form that counts. Also relaxed: O6 from its first guess, 0.03 eV higher (its largest move is Cr's 1.02 Å, its shortest new contact is Cr–O at 1.79 Å and its highest filled level lies about 0.7 eV above the valence band); O5, 0.31 eV higher (its largest move is Cr's 0.94 Å, its shortest new contact is Cr–O at 1.84 Å and its highest filled level lies about 0.8 eV above the valence band); O1 from its first guess, 0.37 eV higher (its largest move is O's 1.43 Å, its shortest new contact is Cr–O at 1.82 Å and its highest filled level lies about 0.8 eV above the valence band); O4 from the undistorted crystal, 0.51 eV higher; O1 from the undistorted crystal, 0.56 eV higher; O2, 0.90 eV higher; O3, 1.14 eV higher. A further site was relaxed only with that potential, which puts O7 higher, though it can misrank them."]}, "run_times": {"this_property": ["The learned potential PET-OMat, relaxations of a supercell with a vacancy (109 atoms, 7 defect positions): 6.5 min on 16 vCPUs (AMD EPYC).", "r²SCAN relaxation in a fixed cell, 27 runs (8 k-points): from 72 s (109 atoms, 8 steps) to 9.6 min (109 atoms, spin-polarised, 19 steps) on 16 vCPUs (AMD EPYC), summing to 1.8 h.", "r²SCAN single point, 38 runs: from 12 s (22 atoms, 60 k-points) to 2.6 min (109 atoms, 12 k-points, spin-polarised) on 16 vCPUs (AMD EPYC), summing to 68 min.", "r²SCAN single point (22 atoms, 40 k-points): 16 s on 4 vCPUs (AMD EPYC).", "Together these used 48 vCPU-hours.", "Its runs, timed or not, include those on the perfect crystal, but not any shared ones behind its element's energy."]}}